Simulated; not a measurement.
{"formula": "CrNiRuAl", "space_group": "F-43m", "property": "magnetic ground state among collinear orders", "method": {"name": "r²SCAN", "program": "dft", "known_error": "On metals of V to Ni other than oxides and halides in our tests, it told rightly whether a magnet has a net moment or is an antiferromagnet in 82 of 96, made strong magnets' net moments 14% too large on average, and gave moments to 13 of 22 that have no magnetic order. Its competing phases and elements may have used any of our builds. Put on one zero, their energies agreed within 0.13 meV per atom in nine of ten, but about one magnetic run in fifty ended in another state."}, "notes": ["The moments are spins alone, and a site's is that within a sphere whose radius is about 0.4 of its atom's shortest bond.", "The polarisation is averaged over about 0.1 eV.", "r²SCAN puts the magnetic metals Cr, Fe and Co too low in energy beside many of their compounds, so one that has been made can seem unstable, most of all where that element is among its competing phases.", "r²SCAN can give a metal moments that are too large, or that the real one lacks, and can choose the wrong order."], "caution": "Some of these results are doubtful; see the notes after them.", "structure": {"cell": {"a": 5.863}, "sites": [["Cr", "4a", 0, 0, 0], ["Ni", "4c", 0.25, 0.25, 0.25], ["Ru", "4d", 0.75, 0.75, 0.75], ["Al", "4b", 0.5, 0.5, 0.5]], "relaxed_in": "r²SCAN", "starting_structure": "a calculated one from the Open Quantum Materials Database"}, "values": {"magnetic_order": "ferromagnetic", "kind_of_order_is_decided_in_this_method": true, "net_moment_μB_per_formula_unit": 3.0, "magnetisation_T": 0.69, "site_moments_μB": {"Cr": 2.38, "Ni": 0.7, "Ru": -0.06, "Al": -0.04}, "spin_polarisation_at_fermi_level_percent": 100, "whole_band_gap_of_the_insulating_spin_eV": 0.26, "list_of_orders": [{"order": "parallel spins", "energy_meV_per_magnetic_atom": 0}, {"order": "spins opposed in 1/4 of the Cr–Cr pairs at 4.15 Å and half at 5.86 Å", "energy_meV_per_magnetic_atom": 32}, {"order": "spins opposed in half of the Cr–Cr pairs at 4.15 Å and all at 5.86 Å", "energy_meV_per_magnetic_atom": 52}, {"order": "spins opposed in 2/3 of the Cr–Cr pairs at 4.15 Å and 1/3 at 5.86 Å", "energy_meV_per_magnetic_atom": 72}]}, "ground_state": {"method": "r²SCAN", "program": "dft", "energy_above_hull_meV_per_atom": 51}, "notes_on_the_results": {"notes": ["By their coarse meshes of k-points, the list's energies can be several meV off.", "This is the lowest state found from seven collinear starts. The list's distances and energies, per Cr or Ni atom, are from rougher runs with fewer k-points, on the structure relaxed from parallel spins. With the two compared states relaxed and with the full k-points, the best other state of short period (spins opposed in half of the pairs at 4.15 Å and all at 5.86 Å) lies 51 meV per Cr or Ni atom higher. An order that turns over less often, as with two layers up and two down, or unevenly, as with one spin in four, lies closer to parallel spins, at +29 meV per Cr or Ni atom with the full k-points, but isn't counted as the best other state. The list leaves out further states, from +73 up.", "It is a half-metal, with its gap in the minority spin."]}}